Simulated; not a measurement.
{"formula": "Ba3Sr2Ca4Mg3Si6O24", "space_group": "P3", "property": "elastic stiffness", "method": {"name": "r²SCAN, from the stresses under strains of about 1% with the atoms relaxed, at 0 K", "program": "dft", "known_error": "In our tests of r²SCAN on semiconductors and insulators without moments, the bulk modulus was typically 6% from the measured one (167 crystals), and the shear modulus 4%, mostly too high (57)."}, "notes": ["The constants are the independent ones, in Voigt's notation, with x along a and y in the plane of a and b.", "The first three moduli are a polycrystal's, as Hill's means of Reuss's and Voigt's bounds, and they give the sound speeds and the Debye temperature. The hydrostatic bulk modulus is a single crystal's, in the limit of zero pressure. The minimum conductivity is Cahill's estimate of what vibrations alone would carry in the same solid fully disordered, at high temperature, and isn't the crystal's.", "An elastically stable crystal can still have unstable vibrations.", "The remaining notes are on the crystal's structure and ground state.", "The gap in r²SCAN is typically 20 to 30% too narrow, by our tests."], "structure": {"cell": {"a": 5.449, "c": 20.647}, "sites": [["Ba", "1a", 0, 0, 0], ["Ba", "1a", 0, 0, 0.3302], ["Ba", "1a", 0, 0, 0.6644], ["Sr", "1b", "1/3", "2/3", 0.5495], ["Sr", "1b", "1/3", "2/3", 0.8856], ["Ca", "1b", "1/3", "2/3", 0.2184], ["Ca", "1c", "2/3", "1/3", 0.1121], ["Ca", "1c", "2/3", "1/3", 0.4425], ["Ca", "1c", "2/3", "1/3", 0.7766], ["Mg", "1a", 0, 0, 0.1661], ["Mg", "1a", 0, 0, 0.4961], ["Mg", "1a", 0, 0, 0.8317], ["Si", "1b", "1/3", "2/3", 0.0773], ["Si", "1b", "1/3", "2/3", 0.4047], ["Si", "1b", "1/3", "2/3", 0.741], ["Si", "1c", "2/3", "1/3", 0.2556], ["Si", "1c", "2/3", "1/3", 0.5881], ["Si", "1c", "2/3", "1/3", 0.9234], ["O", "1b", "1/3", "2/3", 0], ["O", "1b", "1/3", "2/3", 0.3272], ["O", "1b", "1/3", "2/3", 0.6637], ["O", "1c", "2/3", "1/3", 0.0013], ["O", "1c", "2/3", "1/3", 0.3335], ["O", "1c", "2/3", "1/3", 0.666], ["O", "3d", 0.1147, 0.3549, 0.1088], ["O", "3d", 0.1204, 0.3531, 0.7726], ["O", "3d", 0.123, 0.3534, 0.4369], ["O", "3d", 0.3502, 0.1978, 0.5558], ["O", "3d", 0.3499, 0.1989, 0.8913], ["O", "3d", 0.3551, 0.2391, 0.2238]], "relaxed_in": "r²SCAN", "starting_structure": "a calculated one from the Materials Project"}, "values": {"bulk_modulus_GPa": 112, "shear_modulus_GPa": 66.4, "young_modulus_GPa": 166, "poisson_ratio": 0.25, "elastically_stable": true, "elastic_constants_GPa": {"C11": 196, "C12": 82.0, "C13": 49.8, "C33": 256, "C44": 63.4, "C14": -1.1, "C15": 4.5}, "density_g_per_cm3": 4.29, "hydrostatic_bulk_modulus_GPa": 112, "bulk_modulus_bounds_GPa": [112, 112], "shear_modulus_bounds_GPa": [64.8, 67.9], "universal_anisotropy_index": 0.24, "bulk_over_shear_modulus": 1.69, "young_moduli_along_x_y_z_GPa": [158, 158, 238], "linear_compressibilities_along_x_y_z_per_TPa": [3.11, 3.11, 2.7], "longitudinal_sound_speed_km_per_s": 6.84, "transverse_sound_speed_km_per_s": 3.93, "mean_sound_speed_km_per_s": 4.37, "debye_temperature_K": 558, "minimum_lattice_thermal_conductivity_W_per_m_K": 1.5}, "ground_state": {"method": "r²SCAN", "program": "dft", "energy_above_hull_meV_per_atom": 5, "magnetic_order": "none"}, "run_times": {"this_property": ["r²SCAN relaxation in a fixed cell for the elastic constants, 5 runs (42 atoms, 48 k-points): from 24 s (3 steps) to 1.9 min (6 steps) on 16 vCPUs (AMD EPYC), summing to 6.8 min."]}}